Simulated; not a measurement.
{"formula": "NaInGa2Cl8", "space_group": "P-3", "property": "refractive index and optical absorption", "method": {"name": "r²SCAN+rVV10 by independent particles, moved to HSE06's gap, without excitons, local fields, phonons or spin–orbit coupling", "program": "dft", "known_error": "In our tests on 54 crystals with direct gaps over 1.2 eV, it missed the refractive index measured below the gap by 3% on average, while Abbe numbers were about a quarter too high, and absorption near the edge was often only half the measured."}, "notes": ["The onsets rest on HSE06's gap, which is too narrow in such halides, and leave out excitons, which lower a real edge and so take back part of that error. In our tests on five, that gap lay from 1.5 eV under the measured edge of absorption to 0.3 above it.", "Coordinates of k are in the reciprocal axes of the conventional cell.", "The remaining notes are on the crystal's structure and ground state.", "The gap of a halide in r²SCAN+rVV10 is typically 25 to 35% too narrow, by our tests."], "structure": {"cell": {"a": 6.297, "c": 9.238}, "sites": [["Na", "1a", 0, 0, 0], ["In", "1b", 0, 0, 0.5], ["Ga", "2d", "1/3", "2/3", 0.2594], ["Cl", "2d", "1/3", "2/3", 0.4952], ["Cl", "6g", 0.001, 0.339, 0.187]], "relaxed_in": "r²SCAN+rVV10", "starting_structure": "a calculated one from the Alexandria database"}, "values": {"refractive_index_at_long_wavelengths": 1.79, "electronic_permittivity": 3.2, "refractive_index_at_589_nm": 1.83, "refractive_index_at_589_nm_by_polarisation": {"across c": 1.83, "along c": 1.82}, "birefringence_at_long_wavelengths": 0.012, "birefringence_at_589_nm": 0.014, "abbe_number": 30, "onset_of_direct_absorption_at_1_per_μm_eV": 5.74, "onset_above_band_gap_eV": 0.21, "onset_of_direct_absorption_at_10_per_μm_eV": 5.74, "direct_absorption_at_589_nm_per_μm": 0, "efficiency_of_an_ideal_solar_cell_0.5_μm_thick_by_direct_absorption_percent": 0.0}, "ground_state": {"method": "r²SCAN+rVV10", "program": "dft", "energy_above_hull_meV_per_atom": 5, "magnetic_order": "none"}, "notes_on_the_results": {"notes": ["Every transition is moved up by 0.67 eV, which makes the least direct gap 5.74 eV, as in HSE06. The band gap in HSE06 is 5.53 eV, and without phonons nothing is absorbed between the two.", "The transition across r²SCAN+rVV10's least direct gap, at a point near k = (0.39, −0.03, 0.03), is allowed: its Kane energy 2|p|²/m is 2.76 eV, as a mean over polarisations (4.1 across c and 0.00 along c).", "Up to 13 eV, the mean ε₂, smoothed by 0.1 eV, has peaks of 4.2 at 5.8 eV, 4.9 at 6.3 eV, 4.9 at 9.2 eV and 3.7 at 11.7 eV."]}, "run_times": {"this_property": ["HSE06 single point with band energies (12 atoms, 18 k-points, bands at 4 k-points): 26 s on 16 vCPUs (Intel Xeon).", "r²SCAN+rVV10 single point with independent-particle optics (12 atoms, 75 k-points, 110 bands, k·p interpolation between the k-points): 83 s on 4 vCPUs (Intel Xeon).", "r²SCAN+rVV10 single point with independent-particle optics (12 atoms, 75 k-points, 1 k-point for the optics, 33 empty bands): 68 s on 4 vCPUs (Intel Xeon).", "Together these used 17 vCPU-minutes."]}}